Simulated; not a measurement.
{"formula": "Tl2PuTe2O8", "space_group": "P-1", "property": "relaxed structure and formation energy", "method": {"name": "r²SCAN+rVV10", "program": "dft", "known_error": "On compounds of Pa to Cm in our tests, with or without rVV10, it missed over 50 measured formation enthalpies by 0.07 to 0.08 eV per atom and 147 volumes by 2.2% on average."}, "notes": ["A learned potential took the relaxation's first steps, and DFT finished it. No distortion of lower symmetry was looked for, except any that an order of spins or orbitals brings, so the crystal may be unstable against one.", "The values with spin–orbit coupling rest on a further run, with no atom moved and the spins started along c. All the others leave it out. With Pa to Cm we haven't tested the coupling's effect on the formation energy against measurement, and it can differ much between functionals and between programs.", "The hull is built from a list of measured and predicted phases of these elements, in the same method. Most of those were relaxed by a learned potential and then loosely by DFT, which in a few left the potential's cell as it was.", "In our tests the cohesive energies of Th to Cm missed by up to 1 eV per atom.", "Without spin–orbit coupling, which lowers free atoms of Tl, Pb, Bi and Po, the cohesive energy is too high.", "The density takes Pu's mass number as 244.", "A label such as Tl1 counts that element's sites, in the structure's order.", "Our list of phases has no other structure of this formula, so none was compared.", "A partly filled 5f shell has several states in r²SCAN, and a calculation can end in one that is up to 0.1 eV per atom above the lowest, with another gap and another ranking of the magnetic orders.", "The moments on plutonium are the spins alone, without the orbital moment, which opposes the spin and is usually as large or larger. The real moments on plutonium, and their order, may be quite different, or they may vanish.", "Plutonium has no stable isotope, so this crystal is radioactive.", "r²SCAN+rVV10 can choose the wrong magnetic order, or give one to a crystal that really has none."], "values": {"formation_energy_eV_per_atom": -1.601, "energy_above_hull_meV_per_atom": 61, "cohesive_energy_eV_per_atom": 4.39, "band_gap_eV": 1.12, "gap_is_direct": false, "least_direct_gap_eV": 1.13, "density_g_per_cm3": 7.49, "volume_Å3_per_atom": 17.66, "magnetic_order": "antiferromagnetic", "kind_of_order_is_decided_in_this_method": true, "net_moment_μB_per_formula_unit": 0.0, "formation_energy_with_spin_orbit_eV_per_atom": -1.594, "band_gap_with_spin_orbit_eV": 1.07, "dimensions_of_bonding": 3, "is_polar": false, "nearest_neighbours_Å": {"Pu–O": 1.78, "Te–O": 1.86, "Tl–O": 2.49}, "neighbours": {"Tl1": "8 O (1 at 2.63 and 7 at 2.96 to 3.08 Å)", "Tl2": "3 O (1 at 2.49, 1 at 2.57 and 1 at 2.65 Å) [TlO₃, with angles of 64, 72 and 79°]", "Pu": "7 O (2 at 1.78 to 1.79 and 5 at 2.27 to 2.52 Å, the nearest two 178° apart)", "Te1": "3 O (1 at 1.86, 1 at 1.87 and 1 at 1.90 Å) [TeO₃ trigonal pyramid]", "Te2": "4 O (3 at 1.89 to 1.97 and 1 at 2.27 Å)", "O1": "1 Pu at 1.79 Å and 1 Tl at 2.99 Å", "O2": "1 Te at 1.97 Å, 2 Pu at 2.29 and 2.52 Å and 1 Tl at 2.96 Å", "O3": "1 Te at 1.87 Å, 1 Pu at 2.35 Å and 1 Tl at 3.00 Å", "O4": "1 Te at 1.90 Å, 1 Pu at 2.38 Å and 2 Tl at 2.49 and 2.96 Å", "O5": "1 Pu at 1.78 Å and 2 Tl at 2.96 and 3.08 Å", "O6": "1 Te at 1.86 Å and 2 Tl at 2.57 and 2.63 Å", "O7": "1 Te at 1.90 Å and 1 Pu at 2.27 Å", "O8": "2 Te at 1.89 and 2.27 Å (102° apart) and 2 Tl at 2.65 and 3.07 Å"}, "shortest_distances_of_other_pairs_Å": {"Tl–Tl": 3.5, "Tl–Pu": 3.82, "Pu–Pu": 3.99}, "lowest_mixture_of_other_formulas": [{"formula": "Tl2TeO4", "space_group": "C2/c", "share_of_atoms": 0.538, "formation_energy_eV_per_atom": -1.051, "structure_is_from": "our own calculations"}, {"formula": "PuO2", "space_group": "Fm-3m", "share_of_atoms": 0.231, "formation_energy_eV_per_atom": -3.627, "structure_is_from": "the Materials Project"}, {"formula": "TeO2", "space_group": "P4_32_12", "share_of_atoms": 0.231, "formation_energy_eV_per_atom": -1.121, "structure_is_from": "the Materials Project"}], "energy_above_that_mixture_meV_per_atom": 61}, "structure": {"cell": {"a": 7.424, "b": 7.78, "c": 8.806, "alpha": 94.66, "beta": 106.78, "gamma": 106.64}, "sites": [["Tl", "2i", 0.0353, 0.4298, 0.1927], ["Tl", "2i", 0.3018, 0.4273, 0.5909], ["Pu", "2i", 0.1127, 0.9397, 0.2157], ["Te", "2i", 0.3425, 0.9095, 0.6318], ["Te", "2i", 0.3879, 0.2836, 0.9835], ["O", "2i", 0.0087, 0.0778, 0.3131], ["O", "2i", 0.1648, 0.1478, 0.0504], ["O", "2i", 0.1716, 0.7786, 0.4286], ["O", "2i", 0.1797, 0.3032, 0.8079], ["O", "2i", 0.2232, 0.8082, 0.1202], ["O", "2i", 0.2967, 0.7192, 0.7461], ["O", "2i", 0.4169, 0.1159, 0.3853], ["O", "2i", 0.4276, 0.5015, 0.1199]], "relaxed_in": "r²SCAN+rVV10", "before_relaxation": {"source": "a guess, made by putting other elements into another crystal's structure, and relaxing or resizing it with learned potentials", "space_group": "P-1", "cell": {"a": 7.497, "b": 8.069, "c": 9.077, "alpha": 92.85, "beta": 107.79, "gamma": 107.66}, "sites": [["Tl", "2i", 0.0247, 0.4177, 0.1867], ["Tl", "2i", 0.2982, 0.4364, 0.6016], ["Pu", "2i", 0.1133, 0.9369, 0.2105], ["Te", "2i", 0.3379, 0.9052, 0.6257], ["Te", "2i", 0.3834, 0.2877, 0.9849], ["O", "2i", 0.0046, 0.0684, 0.297], ["O", "2i", 0.1654, 0.1441, 0.0468], ["O", "2i", 0.1722, 0.7837, 0.4271], ["O", "2i", 0.1758, 0.3114, 0.8153], ["O", "2i", 0.2242, 0.8094, 0.1228], ["O", "2i", 0.287, 0.7161, 0.7352], ["O", "2i", 0.4169, 0.1103, 0.379], ["O", "2i", 0.4296, 0.4931, 0.1189]]}}, "notes_on_the_results": {"notes": ["Through its 8 O, Tl1 shares a face with 1 Pu, edges with 2 Tl, 2 Pu and 1 Te, and corners with 1 Tl and 4 Te. Through its 3 O, Tl2 shares edges with 1 Tl and 1 Te, and corners with 1 Tl (Tl–O–Tl 103°), 1 Pu and 2 Te. Through its 7 O, Pu shares a face with 1 Tl, edges with 2 Tl, 1 Pu and 1 Te, and corners with 1 Tl and 3 Te. Through its 3 O, Te1 shares corners with 3 Tl and 2 Pu. Through its 4 O, Te2 shares edges with 2 Tl, 1 Pu and 1 Te, and corners with 3 Tl and 1 Pu.", "The formation energy is relative to hcp Tl, distorted δ-Pu (not its usual form, antiferromagnetic in r²SCAN+rVV10, unlike the real metal), trigonal Te and O₂ molecules.", "The band gap is indirect, from the zone-boundary point k = (0.5, 0, 0) to Γ. The least direct gap lies at the zone-boundary point k = (0.5, 0, 0). r²SCAN puts the filled 5f levels of plutonium too high and the empty ones too low, so the real gap may be much wider than r²SCAN's, as it was by 1.5 to 2 eV in our tests of three dioxides. Here k is in the reciprocal axes of the conventional cell."]}, "run_times": {"relaxation_and_ground_state": ["The learned potential PET-OMat, first guess at the structure, which DFT may not use (26 atoms): 14 s on 4 vCPUs (AMD EPYC).", "r²SCAN+rVV10 single point, 39 runs: from 31 s (26 atoms, 3×3×3 k-mesh, light settings) to 11 min (52 atoms, 12 k-points, spin-polarised, light settings) on 16 vCPUs (Intel Xeon), summing to 2.5 h.", "r²SCAN+rVV10 relaxation, 4 runs (26 atoms, spin-polarised): from 2.1 min (3×3×3 k-mesh, 2 steps) to 12 min (3×3×3 k-mesh, 16 steps) on 16 vCPUs (Intel Xeon), summing to 28 min.", "r²SCAN+rVV10 single point with band energies, 4 runs (26 atoms, spin-polarised): from 2.0 min (12 k-points, bands at 13 k-points) to 16 min (96 k-points, bands at 107 k-points) on 16 vCPUs (Intel Xeon), summing to 33 min.", "r²SCAN+rVV10+SOC single point with band energies (26 atoms, 12 k-points, bands at 13 k-points): 13 min on 16 vCPUs (Intel Xeon).", "Together these used 60 vCPU-hours."]}}